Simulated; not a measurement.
{"formula": "CsBaCrF6", "space_group": "Imma", "property": "magnetic ordering temperature, exchange couplings and magnons", "method": {"name": "r²SCAN+U (U = 1 eV on Cr) fit to collinear orders' energies, with a classical Monte Carlo", "program": "The DFT code and UppASD 6.0.2", "known_error": "On oxides and fluorides with a U it was mostly too low, and came within a quarter of the measured ordering temperature for 7 of 9 in our first test but only 1 of 11 in a second, where it gave 0.1 to 2 times the measured one, and it was far too high for a ferromagnetic iodide."}, "notes": ["These values belong to the calculated collinear order, which may well not be the real one, and another order would have others.", "The couplings are from the energies of collinear orders, with the relaxed crystal held. 10 runs were made, in cells of up to 36 atoms. The k-meshes have 16 to 27 points.", "The model leaves out anisotropy, which can hold a collinear order against a small gain.", "The Curie–Weiss temperature is much rougher than an ordering temperature, and can have the wrong sign where couplings compete.", "A coupling's neighbours are the number of such pairs that an atom of its first site has, on average.", "With the same couplings, quantum spins S would have mean-field and Curie–Weiss temperatures (S + 1)/S times as large as these classical ones.", "With a U the couplings and magnons may still be too strong. Classical spins order too low, which can hide that in the temperature.", "The remaining notes are on the crystal's structure and ground state.", "In our tests on five chlorides and bromides, the gap in r²SCAN with a U was up to 1.5 eV too narrow. We have tested no fluoride, whose gap may be several eV too narrow.", "r²SCAN+U can choose the wrong magnetic order, or give one to a crystal that really has none."], "caution": "The crystal's structure or ground state is in some doubt; see the notes after the results.", "structure": {"cell": {"a": 7.528, "b": 8.55, "c": 10.51}, "sites": [["Cs", "4e", 0, 0.25, 0.5947], ["Ba", "4a", 0, 0, 0], ["Cr", "4c", 0.25, 0.25, 0.25], ["F", "4e", 0, 0.25, 0.194], ["F", "4e", 0, 0.25, 0.874], ["F", "16j", 0.2114, 0.093, 0.3746]], "relaxed_in": "r²SCAN+U (U = 1 eV on Cr)", "starting_structure": "a calculated one from the Alexandria database"}, "values": {"curie_temperature_K": null, "mean_field_temperature_K": null, "curie_weiss_temperature_K": 0.76, "model_keeps_the_order": false, "magnon_bandwidth_meV": null, "mean_spins_with_what_they_induce_μB": {"Cr": 3.0}, "chief_couplings": [{"pair": "Cr–Cr", "distance_Å": 3.76, "neighbours": 2, "J_meV": 0.06}, {"pair": "Cr–Cr", "distance_Å": 6.77, "neighbours": 4, "J_meV": 0.0}, {"pair": "Cr–Cr", "distance_Å": 7.53, "neighbours": 2, "J_meV": 0.04}]}, "ground_state": {"method": "r²SCAN+U", "program": "dft", "energy_above_hull_meV_per_atom": 46, "magnetic_order": "ferromagnetic", "kind_of_order_is_decided_in_this_method": false}, "notes_on_the_results": {"notes": ["They are fitted to E = −Σ J e·e over pairs of unit vectors, so a positive J favours parallel spins. There are 3 couplings, out to 7.5 Å, which take in those of longer bonds. The fit misses the energies by 0.00 meV per spin, where those energies span 0.16 meV per spin.", "All of one atom's couplings add up to: Cr +0.20 meV.", "Cooled in UppASD, the model ends in another collinear order, 0.02 meV per spin below this order. That gain is 16.0% of the cooled state's energy. In that state the Cr–Cr pairs at 6.77 Å that are parallel in this order have a mean cosine of −1.00.", "In a classical Monte Carlo (UppASD) the cooled state orders at 0.43 K, against 0.91 K in mean field. Since that state isn't the collinear order that was calculated, neither of its temperatures is given as a value.", "The remaining notes are on the crystal's structure and ground state.", "The crystal lies 46 meV per atom above another structure of this formula, one from our own calculations in space group C2/m.", "The magnetic order is undecided, since the lowest states are too close to rank with confidence.", "The gap depends on the order: in r²SCAN+U and on the same k-points, another state, with opposed spins and no net moment, has a gap that is 0.39 eV wider."]}, "run_times": {"this_property": ["r²SCAN+U single point, 2 runs (18 atoms, 3×3×3 k-mesh, spin-polarised): 22 to 24 s each on 4 vCPUs (Intel Xeon).", "r²SCAN+U single point, 8 runs (36 atoms, spin-polarised): from 16 s (3×3×3 k-mesh) to 31 s (16 k-points) on 16 vCPUs (Intel Xeon), summing to 3.1 min.", "UppASD, classical Heisenberg Monte Carlo temperature scan with the model's ground state (2 spins and 8 couplings per cell, supercells of some thousands of spins): 20 s on 16 vCPUs (Intel Xeon).", "Together these used 57 vCPU-minutes."]}}